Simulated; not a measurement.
{"formula": "Ge3S2Cl2", "space_group": "C2/m", "property": "relaxed structure and formation energy", "method": {"name": "r²SCAN+rVV10", "program": "dft", "known_error": "On layered crystals in our tests, it missed measured formation enthalpies by 0.08 eV per atom and volumes by 1.9% on average. Its competing phases and elements may have used any of our builds. Put on one zero, their energies agreed within 0.13 meV per atom in nine of ten, but about one magnetic run in fifty ended in another state."}, "notes": ["A learned potential took the relaxation's first steps, and DFT finished it. No distortion of lower symmetry was looked for, except any that an order of spins or orbitals brings, so the crystal may be unstable against one.", "The hull is built from a list of measured and predicted phases of these elements, in the same method. Most of those were relaxed by a learned potential and then loosely by DFT, which in a few left the potential's cell as it was.", "A label such as Ge1 counts that element's sites, in the structure's order.", "Our list of phases has no other structure of this formula, so none was compared."], "caution": "Some of these results are doubtful; see the notes after them.", "structure": {"cell": {"a": 15.208, "b": 3.696, "c": 5.822, "beta": 103.28}, "sites": [["Ge", "2a", 0, 0, 0], ["Ge", "4i", 0.2544, 0, 0.2605], ["S", "4i", 0.1584, 0, 0.8545], ["Cl", "4i", 0.4223, 0, 0.6994]], "relaxed_in": "r²SCAN+rVV10", "before_relaxation": {"source": "a calculated one from the Alexandria database", "space_group": "C2/m", "cell": {"a": 15.347, "b": 3.769, "c": 6.132, "beta": 104.51}, "sites": [["Ge", "2a", 0, 0, 0], ["Ge", "4i", 0.254, 0, 0.2477], ["S", "4i", 0.1576, 0, 0.8571], ["Cl", "4i", 0.418, 0, 0.7138]]}}, "values": {"formation_energy_eV_per_atom": -0.509, "energy_above_hull_meV_per_atom": 75, "cohesive_energy_eV_per_atom": 3.5, "band_gap_eV": 1.06, "gap_is_direct": false, "least_direct_gap_eV": 1.66, "density_g_per_cm3": 3.68, "volume_Å3_per_atom": 22.75, "magnetic_order": "none", "dimensions_of_bonding": 2, "is_polar": false, "nearest_neighbours_Å": {"Ge–S": 2.46, "Ge–Cl": 2.63}, "neighbours": {"Ge1": "4 Cl at 2.63 Å and 2 S at 2.73 Å [GeCl₄S₂ octahedron, angles 85 to 95°]", "Ge2": "3 S (2 at 2.46 and 1 at 2.48 Å) [GeS₃ trigonal pyramid]", "S": "4 Ge (2 at 2.46, 1 at 2.48 and 1 at 2.73 Å)", "Cl": "2 Ge at 2.63 Å (89° apart)"}, "shortest_distances_of_other_pairs_Å": {"Ge–Ge": 3.37}, "lowest_mixture_of_other_formulas": [{"formula": "GeS2", "space_group": "I-42d", "share_of_atoms": 0.429, "formation_energy_eV_per_atom": -0.399, "structure_is_from": "the Materials Project"}, {"formula": "GeCl4", "space_group": "P2_1/c", "share_of_atoms": 0.357, "formation_energy_eV_per_atom": -1.155, "structure_is_from": "the Materials Project"}, {"formula": "Ge", "share_of_atoms": 0.214}], "energy_above_that_mixture_meV_per_atom": 75}, "notes_on_the_results": {"notes": ["Through its 2 S and 4 Cl, Ge1 shares edges with 2 Ge, and corners with 6 Ge (Ge–S–Ge 94 to 131°). Through its 3 S, Ge2 shares edges with 2 Ge, and corners with 5 Ge (Ge–S–Ge 94 to 131°).", "The strongest bonds, judged by their lengths, form layers, and the shortest contact between those is Ge–Cl at 3.17 Å.", "The formation energy is relative to diamond Ge, orthorhombic S₈ and Cl₂ molecules.", "No moments survive from a start with parallel spins.", "The band gap is indirect, from a point near k = (0.87, 0.14, −0.14) to the zone-boundary point k = (0, 0, 0.5). The least direct gap lies at the zone-boundary point k = (0, 0, 0.5). Here k is in the reciprocal axes of the conventional cell.", "At its size, the gap in r²SCAN+rVV10 is typically 20 to 40% too narrow, by our tests, and can be under half the real one."]}, "run_times": {"relaxation_and_ground_state": ["The learned potential PET-MAD, first guess at the structure, which DFT may not use (7 atoms): 11 s on 4 vCPUs (Intel Xeon).", "r²SCAN+rVV10 single point (7 atoms, 72 k-points, spin-polarised): 7 s on 4 vCPUs (AMD EPYC).", "r²SCAN+rVV10 relaxation (7 atoms, 72 k-points, 10 steps): 37 s on 4 vCPUs (Intel Xeon).", "r²SCAN+rVV10 relaxation (7 atoms, 240 k-points, 5 steps): 12 s on 16 vCPUs (Intel Xeon).", "r²SCAN+rVV10 single point with band energies, 3 runs (7 atoms, 72 k-points): from 4 s (bands at 11 k-points) to 15 s (bands at 116 k-points) on 4 vCPUs, summing to 24 s.", "Together these used 8.5 vCPU-minutes."]}}